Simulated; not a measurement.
{"formula": "C15H10O2", "space_group": "P-1", "property": "effective masses", "method": {"name": "r²SCAN+rVV10 without spin–orbit coupling or phonons, as the bare bands' conductivity masses, averaged over each edge's carriers at 300 K", "program": "The DFT code and BoltzTraP2 26.3.1", "known_error": "We have no test on crystals of molecules or on bands as narrow as its electrons', whose masses depend strongly on the functional, and whose real carriers often hop as small polarons."}, "notes": ["A carrier's mass is the harmonic mean over directions.", "The distance to the next band is the least at one k-point, among the states within 0.1 eV of the edge.", "Values are capped at 50 mₑ. A heavier mass is only rough, and the interpolation's noise can make it far too light.", "Coordinates of k are in the reciprocal axes of the conventional cell.", "The remaining notes are on the crystal's structure and ground state.", "In a crystal of molecules, the gap in r²SCAN+rVV10 was typically 35 to 45% narrower than by G₀W₀ in our tests."], "structure": {"cell": {"a": 6.866, "b": 8.41, "c": 9.042, "alpha": 93.36, "beta": 92.9, "gamma": 98.24}, "sites": [["C", "2i", 0.0326, 0.4077, 0.169], ["C", "2i", 0.0254, 0.7213, 0.9335], ["C", "2i", 0.1046, 0.4977, 0.7815], ["C", "2i", 0.2224, 0.7593, 0.9899], ["C", "2i", 0.2534, 0.041, 0.7187], ["C", "2i", 0.2634, 0.8063, 0.5247], ["C", "2i", 0.2666, 0.8918, 0.1011], ["C", "2i", 0.3007, 0.5349, 0.835], ["C", "2i", 0.3417, 0.9155, 0.641], ["C", "2i", 0.34, 0.176, 0.3605], ["C", "2i", 0.3602, 0.6638, 0.9377], ["C", "2i", 0.3866, 0.7042, 0.4671], ["C", "2i", 0.4179, 0.2865, 0.4761], ["C", "2i", 0.4324, 0.9463, 0.1855], ["C", "2i", 0.4643, 0.075, 0.3012], ["H", "2i", 0.0829, 0.2082, 0.0243], ["H", "2i", 0.059, 0.3931, 0.7053], ["H", "2i", 0.1145, 0.806, 0.4785], ["H", "2i", 0.1865, 0.4363, 0.2075], ["H", "2i", 0.1438, 0.9544, 0.1267], ["H", "2i", 0.1869, 0.1661, 0.3211], ["H", "2i", 0.3328, 0.6184, 0.375], ["H", "2i", 0.3245, 0.3661, 0.5255], ["H", "2i", 0.4078, 0.4606, 0.7976], ["H", "2i", 0.513, 0.6909, 0.9783], ["O", "2i", 0.0928, 0.0826, 0.7052], ["O", "2i", 0.3951, 0.1205, 0.8234]], "relaxed_in": "r²SCAN+rVV10", "starting_structure": "a measured one from the Crystallography Open Database"}, "values": {"electron_mass_mₑ": 7.5, "electron_masses_by_direction_mₑ": {"at 13° from [111]": 3.9, "at 22° from [10−1]": 9.8, "at 20° from b": 23}, "electron_density_of_states_mass_mₑ": 8.4, "effective_density_of_conduction_states_at_300_K_per_cm3": 6.2e+20, "conduction_bottom_at": "zone-boundary point k = (0, 0, 0.5)", "distance_to_the_next_conduction_band_eV": 0.15, "hole_mass_mₑ": 2.0, "hole_masses_by_direction_mₑ": {"at 7° from [111]": 0.92, "at 13° from [11−1]": 2.5, "at 11° from [1−10]": "over 50"}, "hole_density_of_states_mass_mₑ": 4.3, "effective_density_of_valence_states_at_300_K_per_cm3": 2.2e+20, "valence_top_at": "zone-boundary point k = (0, 0.5, 0)", "distance_to_the_next_valence_band_eV": 0.36}, "ground_state": {"method": "r²SCAN+rVV10", "program": "dft", "energy_above_hull_meV_per_atom": 204, "magnetic_order": "none"}, "notes_on_the_results": {"notes": ["Holes, whose edge lies at the zone-boundary point k = (0, 0.5, 0): 0.92 mₑ at 7° from [111], 2.46 at 13° from [11−1] and 260 at 11° from [1−10], with a harmonic mean of 2.01. Their density-of-states mass, with all bands and valleys, is 4.28 mₑ. At the edge's own wavevector, the next band lies 0.55 eV lower. Among the states within 0.1 eV of the edge, that vertical distance falls to about 0.36 eV.", "The remaining notes are on the crystal's structure and ground state.", "Its volume ends 8% smaller than in the measured structure from which it began. The calculation leaves out thermal and zero-point expansion."]}, "run_times": {"this_property": ["r²SCAN+rVV10 single point with band energies, 6 runs (54 atoms, 24 k-points): from 12 s (bands at 1 k-point) to 55 s (bands at 320 k-points) on 16 vCPUs, summing to 3.5 min.", "BoltzTraP2, band interpolation and Boltzmann transport (54 atoms, 4 bands, 582 irreducible k-points): 5 s on 4 vCPUs (Intel Xeon).", "Together these used 57 vCPU-minutes."]}}